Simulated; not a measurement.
{"formula": "DyAsS", "space_group": "Pnma", "property": "electric field gradients and quadrupole couplings", "method": {"name": "r²SCAN", "program": "our DFT code", "known_error": "These runs use's own PAW data, which differ from the ground state's."}, "notes": ["The gradients are for atoms at rest. Vzz is the tensor's principal value of largest size. A coupling is the size of eQVzz/h, for the isotope's tabulated quadrupole moment Q (Stone, IAEA, INDC(NDS)-0833, 2021).", "In our tests on five metals of lanthanides with 4f in the core, each relaxed in both codes, our DFT code's and VASP's gradients at atoms other than the lanthanide and Pt differed by up to a quarter, and small ones and their asymmetries by more.", "Any hyperfine field from the 4f moments of Dy is left out.", "The remaining notes are on the crystal's structure and ground state.", "Dy is calculated as trivalent, with its 4f electrons held in the core, so their moment and levels are left out. Its PAW file is pslibrary's, regenerated with an added f projector that was set by agreement with VASP."], "caution": "Some of these results are doubtful; see the notes after them.", "values": {"sites": {"Dy": {"Vzz_1e21_V_per_m2": null}, "As": {"Vzz_1e21_V_per_m2": -30.1, "asymmetry": 0.19, "Vzz_axis": "along a", "isotope": "75As", "quadrupole_coupling_size_MHz": 227, "highest_NQR_line_MHz": 114}, "S": {"Vzz_1e21_V_per_m2": -2.65, "asymmetry": 0.14, "isotope": "33S", "quadrupole_coupling_size_MHz": 4.45, "highest_NQR_line_MHz": 2.23}}}, "structure": {"cell": {"a": 16.946, "b": 3.811, "c": 3.84}, "sites": [["Dy", "4c", 0.1456, 0.25, 0.2347], ["As", "4c", 0.0014, 0.25, 0.7165], ["S", "4c", 0.3129, 0.25, 0.2371]], "relaxed_in": "r²SCAN", "starting_structure": "a calculated one from the Open Quantum Materials Database"}, "ground_state": {"method": "r²SCAN", "program": "our DFT code", "energy_above_hull_meV_per_atom": 0, "magnetic_order_without_4f_moments": "none"}, "notes_on_the_results": {"notes": ["In 10²¹ V/m², Vzz comes out as +3.38 (asymmetry 0.37) at Dy. That isn't given as a value, since the 4f electrons are frozen as a round shell, which leaves out their own gradient.", "By Löwdin's projections in our DFT code, As's p orbital along the axis of Vzz holds 1.46 electrons, and the two across it 1.00 each on average. These counts move charge from anions to cations, so they compare only between sites with like neighbours, and to about 0.03 electron. In our tests such counts followed large changes of a gradient, but not always those of about 10%.", "At S, a coarser mesh of k-points may change the gradient by up to a quarter, or by 0.04 × 10²¹ V/m² where it is small.", "The remaining notes are on the crystal's structure and ground state.", "Only estimates put some other structures of this formula higher, so one may still be lower. They rest on stored DFT results in VASP's r²SCAN, shifted by a fit to the scale of our DFT code's r²SCAN. Only the shift depends on structures that a learned potential relaxed.", "The ground state's bands, in r²SCAN, touch or overlap only slightly, and that functional can close a real gap."]}, "run_times": {"this_property": ["Our DFT code, r²SCAN single point with electric field gradients (12 atoms, 780 k-points): 68 s on 4 vCPUs (Intel Xeon).", "Our DFT code, r²SCAN single point with electric field gradients on a coarser k-mesh as a check (12 atoms, 324 k-points): 29 s on 4 vCPUs (Intel Xeon).", "Our DFT code, r²SCAN single point (12 atoms, 160 k-points): 23 s on 4 vCPUs (AMD EPYC).", "Together these used 8.0 vCPU-minutes."]}}